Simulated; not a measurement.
{"formula": "LiPrO2", "space_group": "P2_1/c", "property": "quasiparticle band gap", "method": {"name": "G₀W₀ from r²SCAN, without phonons or spin–orbit coupling", "program": "our DFT code", "known_error": "In our tests on five crystals with 4f electrons in the core, to which it gave 4 to 7 eV, G₀W₀ from r²SCAN lay 0.4 to 2.2 eV above the measured gap, mostly an edge of absorption, which real 4f levels can lower."}, "notes": ["The 4f electrons of Pr are held in the core, so this is the gap between the other bands, and any 4f level inside it is missed. There is no harder PAW file with that core, so every run has the usual one for Pr.", "Excitons absorb light below this gap: by some tens of meV in a covalent semiconductor, by up to several tenths of an eV in an oxide, and by 1 to 4 eV where molecular ions or separate groups, such as NO₂⁻ or VO₄³⁻, hold them.", "Our DFT code gives the quasiparticle levels, and our own scripts extrapolate them in plane waves and k-points and interpolate them onto a denser mesh of k-points.", "Coordinates of k are in the reciprocal axes of the conventional cell.", "The remaining notes are on the crystal's structure and ground state.", "Pr is calculated as trivalent, with its 4f electrons held in the core, so their moment and levels are left out. Its PAW file is pslibrary's, regenerated with an added f projector that was set by agreement with VASP.", "Pr's filled 4f level can really lie above the anions' bands, and narrow the gap greatly. Pr₂O₃'s measured optical gap is 3.9 eV (quoted by Boust et al., arXiv:2110.00400), while in our test HSE06 gave 5.3 with Pr's 4f shell frozen."], "caution": "The crystal's structure or ground state is in some doubt; see the notes after the results.", "structure": {"cell": {"a": 5.813, "b": 6.146, "c": 5.827, "beta": 102.26}, "sites": [["Li", "4e", 0.1638, 0.1418, 0.1888], ["Pr", "4e", 0.2989, 0.57, 0.1984], ["O", "4e", 0.0733, 0.6305, 0.7961], ["O", "4e", 0.4084, 0.2386, 0.9838]], "relaxed_in": "r²SCAN", "starting_structure": "a calculated one from the Materials Project"}, "values": {"band_gap_eV": 5.72, "gap_type": "indirect", "valence_top_at": "Γ", "conduction_bottom_at": "zone-boundary point k = (0.5, 0, 0)", "least_direct_gap_eV": 6.02, "least_direct_gap_at": "zone-boundary point k = (0.5, 0, 0)", "numerical_error_eV": 0.1, "quasiparticle_weight_at_valence_top": 0.76, "quasiparticle_weight_at_conduction_bottom": 0.83, "gap_between_the_same_states_in_r²SCAN_eV": 3.99, "gap_between_the_same_states_with_bare_exchange_eV": 13.4}, "ground_state": {"method": "r²SCAN", "program": "our DFT code", "energy_above_hull_meV_per_atom": 0, "band_gap_eV": 3.99, "magnetic_order_without_4f_moments": "none"}, "notes_on_the_results": {"notes": ["On 32 k-points, with the screening and the empty bands cut off at 100 eV, G₀W₀'s gap is an unconverged 5.21 eV. Extrapolating the mesh, from 16 and 32 points, changes that by 0.00 eV. Extrapolating the basis, by runs with harder PAW files and cutoffs of up to 260 eV on a coarser mesh, and by a remainder that is fitted to higher cutoffs in small cells, changes it by +0.51 eV. The numerical error is about ±0.10 eV, mostly from the basis.", "The remaining notes are on the crystal's structure and ground state.", "Learned potentials relaxed some other structures of this formula and put them higher, and DFT didn't calculate them, so one may still be lower."]}, "run_times": {"this_property": ["Our DFT code, G₀W₀@r²SCAN quasiparticle energies with their ground state, 4 runs (16 atoms): from 16 s (4 k-points, 514 bands, 100 eV screening cutoff) to 46 s (4 k-points, 549 bands, 105 eV screening cutoff) on 4 vCPUs (Intel Xeon), summing to 2.1 min.", "Our DFT code, G₀W₀@r²SCAN quasiparticle energies with their ground state, 2 runs (16 atoms): 26 s (32 k-points, 514 bands, 100 eV screening cutoff) and 36 s (4 k-points, 1,988 bands, 260 eV screening cutoff) on 16 vCPUs (AMD EPYC).", "Our DFT code, r²SCAN single point with band energies (16 atoms, 48 k-points, bands at 10 k-points): 8 s on 4 vCPUs (Intel Xeon).", "Together these used 25 vCPU-minutes."]}}